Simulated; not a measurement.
{"formula": "LaRu3Si2", "space_group": "P6/mmm", "property": "orbital make-up of the electronic states", "method": {"name": "r²SCAN, with Löwdin's projections of the states", "program": "our DFT code", "known_error": "In our tests on 61 crystals, our DFT code and VASP agreed within 0.05 eV on a centre and 1 point on a share nine times in ten, but another choice of orbitals often changes a share by 10 to 60% of itself, and typically moves a centre by 0.1 eV, or by 0.3 for an early metal's d and 0.7 for a metal's p."}, "notes": ["Our DFT code projects the states on free atoms' orbitals, made orthogonal by Löwdin's method, and our own script averages over energy, so counts and shares are approximate.", "A shell's centre is the mean energy of the middle 80% of its filled states, over all its element's atoms, and its marks are the means around their 10% and 90% points. Its count includes its share of the bonds, so a formally empty shell has one too.", "Energies are from the Fermi level, and states are counted down to −12 eV, or −17 for La 5d and Si 3p. A shell may have gaps between its marks, so its centre is a mean and needn't be a level. Weight in a distant band can pull a mark far out, and the centre too.", "Densities of states are of both spins, and are converged to about 5%, except beside narrow peaks and in dips. Those at the Fermi level are averaged over about 0.1 eV, so beside a steep edge they take in its tail.", "The rest of the states lies in shells that aren't named, such as most elements' outer s, or in no orbital, as between the atoms. Most metals' empty p shells aren't projected on, so their neighbours' counts and shares take in part of that weight.", "The d shell of La is wide enough to take in part of the neighbours' states, so its weight in the filled states and at the Fermi level can be too high.", "The f shell of La is empty in the free atom, so its count is mixed in from other states, and its weight in the filled states and at the Fermi level depends much on the projection."], "structure": {"cell": {"a": 5.937, "c": 3.277}, "sites": [["La", "1a", 0, 0, 0], ["Ru", "3g", 0.5, 0, 0.5], ["Si", "2c", "1/3", "2/3", 0]], "relaxed_in": "r²SCAN", "starting_structure": "a calculated one from the Alexandria database"}, "values": {"filled_shells": {"La 5d": {"electrons_per_atom": 2.0, "centre_eV": -2.29, "lower_mark_eV": -6.4, "upper_mark_eV": -0.6}, "La 4f": {"electrons_per_atom": 0.2, "centre_eV": -1.45, "lower_mark_eV": -3.9, "upper_mark_eV": -0.4}, "Ru 4d": {"electrons_per_atom": 7.5, "centre_eV": -2.46, "lower_mark_eV": -5.3, "upper_mark_eV": -0.7}, "Si 3p": {"electrons_per_atom": 2.6, "centre_eV": -4.05, "lower_mark_eV": -6.2, "upper_mark_eV": -1.5}}, "states_at_the_fermi_level_per_eV_per_atom": 0.26, "mean_states_per_eV_per_atom_in_ranges_from_the_fermi_level": {"−1.5 to 0 eV": 0.97, "−0.3 to 0 eV": 0.36, "0 to 0.3 eV": 0.32, "0 to 1.5 eV": 0.42}, "shares_at_the_fermi_level_percent": {"Ru 4d": 40, "La 5d": 27, "Si 3p": 14, "La 4f": 3, "the rest": 16}, "states_at_the_fermi_level_per_eV_per_atom_of_its_element": {"La 5d": 0.41, "La 4f": 0.039, "Ru 4d": 0.21, "Si 3p": 0.11}}, "ground_state": {"method": "r²SCAN", "program": "our DFT code", "energy_above_hull_meV_per_atom": 94, "magnetic_order": "none"}, "notes_on_the_results": {"notes": ["Within 1.5 eV of the Fermi level the density of states, per eV and atom and averaged over about 0.1 eV, is highest (1.64) at −0.90 eV. It stays above half of that from −1.93 to −0.58 eV, which reaches beyond those 1.5 eV. Within 1.5 eV of the Fermi level it is lowest (0.25) at −0.05 eV.", "The remaining notes are on the crystal's structure and ground state.", "The crystal's relaxation began in space group P6_3/mcm with 12 atoms in the primitive cell, and ended within 0.03 Å of the higher symmetry of space group P6/mmm."]}, "run_times": {"this_property": ["Our DFT code, r²SCAN single point with density of states (6 atoms, 539 k-points, 3,380-point k-mesh for the density of states): 32 s on 4 vCPUs (Intel Xeon)."]}}